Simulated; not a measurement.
{"formula": "Ni8Zn36Ga5", "space_group": "P-43m", "property": "Bader charges", "method": {"name": "r²SCAN, with Bader's analysis of the density", "program": "our DFT code", "known_error": "In our tests on over 100 crystals, our DFT code's and VASP's mean charges of an element differed by 0.01 e in the median, and by about 0.3 e at most, in perchlorates, where our DFT code's match a calculation with all the electrons."}, "notes": ["Sites are numbered by element in the order of the structure's list, and are given only where an element's atoms differ by 0.05 e or more.", "A Bader charge is not an oxidation state: in a salt it's usually smaller, and in an alloy it also counts how the atoms share the space.", "Our own script averages the atoms' charges, and gives any maximum of the density on a bond between two like atoms of a non-metal or metalloid to those atoms.", "Electrons between the atoms, as in an electride, count as an atom's unless the density has a maximum there."], "structure": {"cell": {"a": 8.726}, "sites": [["Ni", "4e", 0.1759, 0.1759, 0.1759], ["Ni", "4e", 0.6641, 0.6641, 0.6641], ["Zn", "6f", 0.3124, 0, 0], ["Zn", "6g", 0.1389, 0.5, 0.5], ["Zn", "12i", 0.1782, 0.1782, 0.4621], ["Zn", "12i", 0.2944, 0.2944, 0.9457], ["Ga", "1a", 0, 0, 0], ["Ga", "4e", 0.3834, 0.3834, 0.3834]], "relaxed_in": "r²SCAN", "starting_structure": "a calculated one from the Materials Project"}, "values": {"mean_charges_e": {"Ni": -0.46, "Zn": 0.09, "Ga": 0.11}, "charges_of_unlike_sites_e": {"Ga1": 0.29, "Ga2": 0.07}, "mean_basin_volumes_Å3": {"Ni": 12.9, "Zn": 13.6, "Ga": 14.1}}, "ground_state": {"method": "r²SCAN", "program": "our DFT code", "energy_above_hull_meV_per_atom": 17, "magnetic_order": "none"}, "run_times": {"this_property": ["Our DFT code, r²SCAN single point with Bader charges (49 atoms, 128 k-points): 95 s on 16 vCPUs (AMD EPYC)."]}}